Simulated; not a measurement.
{"film": "hydrogenated amorphous carbon (a-C:H) with 36% H", "guest": "Au", "method": "Plane-wave PAW DFT in our DFT code, at Γ, in fixed periodic cells with one added atom of the guest. Many starts were proposed by a learned potential, and r²SCAN found every structure here, with a cutoff of 330 eV, coarse grids and a held total spin. Energies are single points at those structures, with a free spin and the program's search for lower electronic states, in r²SCAN, r²SCAN+rVV10 and PBEsol at 570 eV, and in HSE06 and DD-PBE0 at 510 eV. (The cutoffs are smooth, and the program's warnings quote their upper ends, 10% higher.) Another method may prefer another site, spin or path than r²SCAN's. DD-PBE0 is PBE0 with 1/ε∞ of exact exchange, here 0.27. A full shell with a wide gap was tested for a magnetic state only in r²SCAN. There is no spin–orbit coupling, and no thermal or zero-point term. A cell's highest filled and lowest empty Kohn–Sham levels are given where they lie at the guest, shifted for its images, which can put them outside the gap.", "cells": "The film is modelled by 5 periodic cells, with no surface, which were chosen from 12 for a low energy and a wide gap. Each was built from chosen groups, with no dangling bond, by Wooten, Winer and Weaire's bond switching on our own rough springs, at a chosen 1.75 g/cm³, so its chemistry is assumed, and a deposited film has more defects. The learned potential PET-MAD-S 1.6 then relaxed each, with or without a brief anneal, and kept whichever of 20 or more local disturbances lowered it, and r²SCAN+rVV10 relaxed it to zero stress. This record uses 2 of them.", "check_against_measurements": "We found no measured energy of solution or charge level to check these against. Ten ions' bonds in silica, two silicate glasses and As₂Se₃ were a mean of 3.7% from those in X-ray absorption, and mostly too long, which missed our mark of 3%. The measured ions have compensating charges nearby, which these lack, and six are in a glass of another composition.", "known_errors": "Cells scatter by a median 0.14 eV, and in 10 trials another seed's first search moved the stablest energy by a mean of 0.15 eV (each about 6% of a typical one), and at worst by 0.65 eV. In cells four times as large, 9 energies at charge +1 moved by a mean of 0.02 eV (about 1%), 16 at +2 by 0.10 eV (2%), and 10 at higher charges by 0.25 eV (5%), and at worst by 0.53 eV. About a tenth of charged sites have a potential that is centred away from the guest, and can be further off. VASP's r²SCAN, at the same structures, differed from 21 energies of solution by a mean of 0.04 eV (1.5%). A search twice as hard found a site over 0.1 eV lower for 16 of 81 charges, and ended that much higher for 3. Real films have rarer and deeper sites, and other defects, than a few small cells do, and their density may differ.", "film_alone": {"atoms_in_a_cell": {"C": 96, "H": 54}, "density_g_per_cm3": 1.75, "r²SCAN_permittivity_at_Γ_as_a_median_of_three_cells": {"static": 3.82, "optical": 3.73}, "gap_at_Γ_eV": {"r²SCAN": 2.42, "r²SCAN+rVV10": 2.41, "PBEsol": 2.22, "HSE06": 3.15, "DD-PBE0": 4.03}}, "definitions": "An energy of solution is that of moving one atom from its own crystal (fcc Au, relaxed in each semilocal method on a dense mesh), or from the vacuum, to the lowest site found in a cell. Any electrons go to or from the middle of that method's gap. A real contact sets another Fermi level, and each eV higher adds the charge × 1 eV, so a negative energy needn't mean that the metal dissolves. A charge is the whole cell's, and needn't be the guest's oxidation state. Its images are corrected by Kumagai and Oba's scheme. Charges from −1 to +2 were tried. A learned potential relaxed over 100 starts in a cell, in its voids and its bonds, and at each charge r²SCAN relaxed the lowest few and some others. The guest replaces no atom, so a slow reaction with the film could end lower. A charge has values only if r²SCAN leaves no loose electron, hole or spin in the film in at least half of the cells, though the film's own bonds may take up or give a pair of electrons. A level under 0 or over the gap lies in a band. Two of the film's atoms count as bonded up to 0.33 Å over their covalent radii's sum, unless both are Si, Ge, B or P and they share two or more N, O or C neighbours. A bond is listed as broken or made only if their distance also changes by over 0.5 Å, and a metal's contacts with metals, Si or Ge aren't listed.", "stablest_charge_at_mid-gap": {"r²SCAN": "0", "r²SCAN+rVV10": "0", "PBEsol": "0", "HSE06": "0", "DD-PBE0": "0"}, "references'_moments_μB": {"the_free_atom": 1.0}, "mean_charge_levels_over_the_valence_edge_eV": {"r²SCAN": {"0/−1": 1.76}, "r²SCAN+rVV10": {"+1/0": 0.67, "0/−1": 1.74}, "PBEsol": {"+1/0": 0.95, "0/−1": 1.49}, "HSE06": {"+1/0": 1.21, "0/−1": 2.1}, "DD-PBE0": {"+1/0": 1.65, "0/−1": 2.54}}, "methods_agree_on": {"the_stablest_charge": true, "the_sign_from_its_crystal": true, "the_sign_from_the_free_atom": true}, "by_charge": {"−1": {"r²SCAN_lowest_sites": {"cell 1": {"charge_correction_in_that_eV": 0.5, "film's_bonds_changed": {"broken": {"C–H": 1}}, "neighbours_Å": "H 1.60, C 2.17", "guest's_Bader_charge_e": -0.05, "cell's_moment_μB": 0}, "cell 2": {"charge_correction_in_that_eV": 0.54, "film's_bonds_changed": {"broken": {"C–H": 1}}, "neighbours_Å": "H 1.59, C 2.19", "guest's_Bader_charge_e": -0.07, "cell's_moment_μB": 0}}}, "0": {"r²SCAN_lowest_sites": {"cell 1": {"from_its_crystal_eV": 2.0, "film's_bonds_changed": {"broken": {"C–C": 1}}, "neighbours_Å": "C 2.06, C 2.39, C 2.42", "guest's_Bader_charge_e": 0.1, "cell's_moment_μB": 1.0, "guest's_Hirshfeld_moment_μB": 0.03}, "cell 2": {"film's_bonds_changed": {"broken": {"C–H": 1}}, "neighbours_Å": "H 1.59, C 2.21, C 2.38", "guest's_Bader_charge_e": 0.06, "cell's_moment_μB": 1.0, "guest's_Hirshfeld_moment_μB": 0.03}}}, "+1": {"r²SCAN_lowest_sites": {"cell 1": {"from_its_crystal_eV": 2.85, "charge_correction_in_that_eV": 0.41, "film's_bonds_changed": "none", "neighbours_Å": "C 2.15, C 2.20, C 2.24, C 2.30", "guest's_Bader_charge_e": 0.32, "cell's_moment_μB": 0, "lowest_empty_level": {"over_the_film's_valence_edge_eV": 0.37, "share_on_the_guest": 0.27}}, "cell 2": {"charge_correction_in_that_eV": 0.39, "film's_bonds_changed": "none", "neighbours_Å": "H 1.99, C 2.21, C 2.23, C 2.31, C 2.33, C 2.72", "guest's_Bader_charge_e": 0.3, "cell's_moment_μB": 0}}}}, "charges_with_no_value": {"+2": "In r²SCAN a hole lies in the film, or in a new bond between its anions, in most or all of the cells."}, "doubts": ["Some of these results are doubtful; see the notes after them."], "notes_on_the_results": {"doubts": ["At charge −1 in cell 1, the film ends 1.02 eV lower in r²SCAN once the guest is taken out again, and that gain isn't counted.", "At charge −1 in cell 2, the film ends 0.69 eV lower in r²SCAN once the guest is taken out again, and that gain isn't counted.", "At charge 0 in cell 2, in r²SCAN, r²SCAN+rVV10, PBEsol, HSE06 and DD-PBE0, much of the spin lies in the film, away from the guest.", "At charge 0 in cell 2, the program questions the state or energy in r²SCAN, r²SCAN+rVV10 and PBEsol (unconfirmed_state).", "At charge 0 in cell 2, the film ends 0.69 eV lower in r²SCAN once the guest is taken out again, and that gain isn't counted."]}, "run_times": ["the guest's starting places, by geometry alone, 2 runs: 13 to 15 s each on 4 vCPUs (AMD EPYC 9755).", "relaxations with a learned potential, and not DFT, 16 runs (151 atoms): 6 to 53 s each on one shared H100.", "relaxations at each charge, in r²SCAN at the searches' cutoff, in our DFT code, 2 runs (151 atoms): 56 to 70 s each on one H100.", "single points in r²SCAN, then r²SCAN+rVV10, then PBEsol, with the search for lower states, in our DFT code, 8 runs (150 to 151 atoms): 64 to 378 s each on 8 vCPUs (AMD EPYC, AMD EPYC 9755).", "single points in HSE06, then DD-PBE0, with the search for lower states, in our DFT code, 2 runs (150 atoms): 14 s each on one H200.", "relaxations of the film with the guest taken out, in r²SCAN at the searches' cutoff, in our DFT code, 2 runs (150 atoms): 245 to 331 s each on 4 vCPUs (AMD EPYC 9755).", "single points in r²SCAN, with the search for lower states, in our DFT code, 2 runs (150 atoms): 64 to 128 s each on 8 vCPUs (AMD EPYC 9755).", "single points in HSE06, then DD-PBE0, with the search for lower states, in our DFT code, 6 runs (151 atoms): 13 to 42 s each on one H100.", "relaxations at each charge, in r²SCAN at the searches' cutoff, in our DFT code (151 atoms): 86 s on 4 vCPUs (AMD EPYC 9755).", "the free atom in r²SCAN, in our DFT code (1 atoms): 26 s on 8 vCPUs (AMD EPYC).", "the free atom in r²SCAN+rVV10, in our DFT code (1 atoms): 33 s on 8 vCPUs (AMD EPYC).", "the free atom in PBEsol, in our DFT code (1 atoms): 16 s on 8 vCPUs (AMD EPYC).", "the free atom in HSE06, in our DFT code (1 atoms): 22 s on 8 vCPUs (AMD EPYC).", "the free atom in DD-PBE0, in our DFT code (1 atoms): 37 s on 8 vCPUs (AMD EPYC 9755).", "the guest's own crystal, relaxed in r²SCAN, in our DFT code (1 atoms): 10 s on 8 vCPUs (AMD EPYC).", "the guest's own crystal, relaxed in r²SCAN+rVV10, in our DFT code (1 atoms): 11 s on 8 vCPUs (AMD EPYC).", "the guest's own crystal, relaxed in PBEsol, in our DFT code (1 atoms): 8 s on 8 vCPUs (AMD EPYC)."]}